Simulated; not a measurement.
{"formula": "Rb2Nb2P2S11", "space_group": "P2_1/m", "property": "band gap", "method": {"name": "HSE06, without phonons or spin–orbit coupling, but for the values that name the coupling", "program": "dft", "known_error": "In our tests on 150 semiconductors to which it gave 1 to 4 eV, HSE06 missed the measured gap by 0.3 eV on average, and was up to about 1 eV too narrow in ionic ones."}, "notes": ["HSE06's band edges were sought on its k-mesh, at points where the ground state's bands lie at or near their edges, and where its own levels pointed to a narrower gap. So a place that symmetry doesn't fix is usually taken from those bands, and is only rough.", "Coordinates of k are in the reciprocal axes of the conventional cell."], "values": {"band_gap_eV": 2.11, "gap_type": "direct", "valence_top_at": "near k = (0.03, 0, −0.17)", "conduction_bottom_at": "near k = (0.03, 0, −0.17)", "least_direct_gap_eV": 2.11, "band_gap_with_spin_orbit_eV": 2.11}, "structure": {"cell": {"a": 6.738, "b": 7.045, "c": 18.313, "beta": 97.98}, "sites": [["Rb", "2e", 0.2272, 0.25, 0.0091], ["Rb", "2e", 0.255, 0.25, 0.4955], ["Nb", "4f", 0.2996, 0.0497, 0.7444], ["P", "2e", 0.6885, 0.25, 0.3955], ["P", "2e", 0.7965, 0.25, 0.1237], ["S", "2e", 0.0512, 0.25, 0.6839], ["S", "2e", 0.4392, 0.25, 0.8488], ["S", "2e", 0.5377, 0.25, 0.1759], ["S", "2e", 0.6127, 0.25, 0.7686], ["S", "2e", 0.7316, 0.25, 0.0139], ["S", "2e", 0.7742, 0.25, 0.5033], ["S", "2e", 0.9055, 0.25, 0.3264], ["S", "4f", 0.0448, 0.5157, 0.8364], ["S", "4f", 0.4887, 0.5204, 0.6396]], "relaxed_in": "r²SCAN+rVV10", "starting_structure": "a measured one from the Crystallography Open Database"}, "ground_state": {"method": "r²SCAN+rVV10", "program": "dft", "energy_above_hull_meV_per_atom": 0, "band_gap_eV": 1.36, "magnetic_order": "none"}, "notes_on_the_results": {"notes": ["Spin–orbit coupling doesn't change the gap in r²SCAN on this structure, and so is taken not to change HSE06's."]}, "run_times": {"this_property": ["HSE06 single point with band energies (34 atoms, 12 k-points, bands at 7 k-points): 45 s on 32 vCPUs (AMD EPYC).", "r²SCAN single point (34 atoms, 12 k-points): 25 s on 4 vCPUs (AMD EPYC).", "r²SCAN single point (34 atoms, 50 k-points): 26 s on 16 vCPUs (AMD EPYC).", "r²SCAN single point with band energies, 3 runs (34 atoms, 12 k-points): from 15 s (bands at 22 k-points) to 36 s (bands at 52 k-points) on 16 vCPUs (AMD EPYC), summing to 67 s.", "r²SCAN+SOC single point with band energies (34 atoms, 12 k-points, with a search for the band edges over many further k-points): 39 s on 16 vCPUs (AMD EPYC).", "Together these used 61 vCPU-minutes.", "Of these, the runs added for a study of the band edges with spin–orbit coupling (methods run: r²SCAN, r²SCAN+SOC) used 37 vCPU-minutes.", "A calculation may also rest on runs that weren't added for it."]}}